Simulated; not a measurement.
{"material": "amorphous SiO₂/largely crystalline HfO₂ with an oxide layer of 75% Ga and 25% Eu", "family": "dipole layers between amorphous silica and largely crystalline hafnia", "design": {"dopant": "Eu", "codopant": "Ga", "share": 75}, "added_cations_1e14_per_cm2": {"Eu": 1.81, "Ga": 5.44}, "method": "Learned potentials made this structure. NEP89 quenched the two films, and PET-MAD relaxed them, and then, with every mass set to 25 u, melted the middle of the stack at 5000 K, held it at 3200 K for 4.5 ps, cooled it to 1400 K in 9 ps and then to 100 K, and relaxed it. r²SCAN in VASP at 420 eV (PAW, Γ point, dipole correction) then relaxed it for up to 12 steps, towards 0.12 eV/Å. Atoms tagged 0 stayed where the potentials put them, and those tagged 2 moved as one body. A threshold shift is the vacuum step of a blank, which is the same stack with a layer of HfO₂, less this stack's. The learned potential is poor for open 4f shells, so it melted Y in place of Eu, and only the DFT relaxation tells the two apart. There Eu is trivalent, with its 4f electrons held in the core, so their levels are left out of the gap. Our DFT code has no PAW file of Eu, Gd or Yb with 4f in the core, so VASP calculated these cells. The undoped ones are our DFT code's.", "check_against_measurements": "This method missed its check: for six elements, differences between mean shifts were 0.32 V off, where 0.25 was allowed and predicting no change gives 0.44. That supports a large change's direction, and not its size. The other quantities are unchecked. No measured shift was compared for Eu. No measured shift was compared for Ga.", "limits": "There is no silicon channel, gate metal or fixed charge, and the layer was put at the interface by hand. The potentials have no explicit long-range electrostatics. PET-MAD's energies favour large dipoles more than r²SCAN's do, so it probably exaggerates differences between layers. The slab's free faces can set its gap. The melt's height is fixed by an assumed volume for each oxide, which the added thickness mostly repeats.", "note": "This is one small glass. Its step scatters from glass to glass by 0.6 to 1.2 V, depending on the layer, so only the mean of many is a prediction. A state's shares are of its weight inside VASP's PAW spheres, and another division would give other shares.", "zero_of_the_shifts": "The blank only adds HfO₂ to HfO₂, which should shift nothing, yet its vacuum step lies 0.26 ± 0.05 V from that of the stack with no layer, for an unknown cause. So the zero of these shifts is unsure by about that much, and those from the blank were mostly more negative than the measured ones. This layer's mean shift is negative from the blank and positive from the stack with no layer, so the calculation doesn't show which way it moves a threshold.", "threshold_shift_of_all_cells_V": {"mean": -0.096, "standard_error": 0.076, "cells": 128, "mean_from_the_stack_with_no_layer": 0.169}, "r2SCAN": {"vacuum_step_hafnia_less_silica_eV": -2.027, "slab_gap_eV": 4.27, "highest_filled_state_shares": {"O": 0.98, "Si": 0.0, "Hf": 0.01, "Ga": 0.01, "Eu": 0.0}, "lowest_empty_state_shares": {"O": 0.14, "Si": 0.0, "Hf": 0.85, "Ga": 0.0, "Eu": 0.0}, "threshold_shift_V": 1.111, "largest_force_left_eV_per_angstrom": 0.259, "dopants": {"Eu": {"effective_coordination_number": 5.88, "oxygen_bond_angstrom": 2.341, "share_of_its_oxygens_on_Si": 0.25, "share_of_its_oxygens_on_Hf": 0.75}, "Ga": {"effective_coordination_number": 4.3, "oxygen_bond_angstrom": 1.885, "share_of_its_oxygens_on_Si": 0.48, "share_of_its_oxygens_on_Hf": 0.61}}, "Si_O_Si_bridges": 40, "oxygens_on_one_Si": 16, "O_O_bonds": 0}, "structure_from_the_learned_potentials": {"cell_angstrom": [10.5, 10.5, 29.0], "elements": "O O O O O O O O O O Si O O Si O Si O Si Si Si O O Si O Si Si O O O O O O O O O Si Si Si Si O O O O Si Si Si Si O O O O O O Si O Si Si Si O Si Si O O O Si O O O O O O O O O Hf O O Hf O O O O Hf Hf O Hf Hf O O O O O O O Hf Hf Hf O O O Hf O O O O Hf O O O O O Hf Hf O O O O Hf O O O Hf Hf O O Hf Hf O O O Hf O Hf O O Hf Hf O Hf O Hf O O O O O O Ga O Ga O Ga Ga Eu O O Ga O O Ga Eu O O O", "tags": "11111101011001100110110011000111111010000000110010101101010001010100000021221212222211112112111112211221111222121222221121212211222221111121221111111111111111111111", "positions_angstrom": [[3.214, 4.304, 17.641], [5.37, 7.11, 13.363], [0.882, 0.867, 10.454], [1.542, 2.96, 11.788], [3.23, 5.726, 12.784], [0.464, 6.056, 13.712], [4.453, 9.65, 6.919], [8.331, 9.891, 13.521], [8.537, 1.467, 6.47], [9.537, 5.676, 11.502], [4.785, 5.922, 12.445], [7.376, 3.233, 5.158], [0.946, 4.693, 7.159], [5.278, 3.275, 13.429], [5.628, 0.338, 10.802], [6.876, 3.673, 9.081], [5.668, 2.308, 6.682], [4.952, 9.574, 11.533], [0.785, 2.518, 10.43], [7.638, 4.477, 6.198], [7.599, 4.647, 10.129], [6.991, 2.105, 9.526], [7.037, 1.801, 5.943], [3.736, 7.984, 8.978], [2.458, 2.446, 13.033], [10.317, 10.296, 9.772], [4.227, 7.091, 6.571], [0.634, 2.072, 6.751], [2.06, 8.692, 7.053], [10.047, 1.276, 13.179], [5.746, 4.632, 12.697], [4.679, 6.073, 10.828], [9.54, 9.902, 11.163], [9.913, 3.42, 10.286], [8.417, 6.159, 13.936], [10.15, 5.696, 7.183], [9.58, 5.376, 13.105], [1.544, 3.213, 7.489], [5.978, 0.838, 9.33], [6.539, 0.26, 5.566], [0.088, 8.867, 8.885], [5.784, 6.479, 8.548], [7.687, 3.846, 7.696], [4.573, 2.698, 7.808], [9.662, 2.394, 14.324], [4.962, 7.216, 9.755], [0.469, 8.68, 7.303], [9.09, 5.178, 6.058], [5.647, 8.378, 10.665], [5.279, 3.87, 8.723], [5.442, 9.808, 13.093], [10.352, 9.984, 6.527], [3.976, 2.741, 12.623], [9.736, 10.201, 12.787], [9.738, 0.863, 8.658], [8.106, 5.905, 15.53], [5.798, 6.813, 6.941], [9.212, 4.893, 10.102], [4.536, 1.378, 8.764], [9.944, 0.983, 7.057], [3.575, 8.362, 7.389], [9.562, 3.782, 13.458], [6.461, 5.6, 6.112], [6.781, 6.58, 16.189], [6.073, 9.755, 6.782], [6.355, 2.084, 13.318], [9.519, 5.755, 8.676], [6.605, 8.215, 6.63], [3.15, 3.108, 7.148], [6.627, 10.364, 8.198], [1.504, 2.949, 9.076], [10.481, 7.232, 6.786], [4.632, 1.269, 22.025], [2.957, 7.941, 19.387], [1.13, 7.99, 23.415], [1.128, 9.244, 21.832], [5.617, 8.386, 18.212], [6.379, 5.405, 22.314], [2.065, 5.808, 15.85], [1.132, 6.518, 22.027], [6.378, 4.031, 23.785], [8.126, 9.246, 21.832], [9.88, 5.407, 22.315], [4.632, 2.738, 23.416], [1.114, 2.492, 18.085], [1.147, 3.713, 19.736], [6.82, 0.441, 14.231], [8.143, 2.48, 18.155], [8.13, 6.521, 22.025], [6.402, 4.927, 20.107], [2.667, 5.235, 20.086], [1.133, 3.993, 21.835], [10.093, 7.962, 19.792], [6.416, 10.09, 20.159], [1.72, 3.526, 16.445], [1.256, 9.083, 19.581], [4.497, 9.275, 19.738], [2.882, 1.591, 23.842], [2.88, 4.032, 23.793], [0.459, 9.255, 13.404], [8.272, 3.876, 19.682], [9.875, 1.592, 23.842], [2.882, 6.842, 23.843], [8.208, 5.153, 18.16], [5.905, 9.444, 15.52], [6.473, 6.373, 18.128], [9.425, 6.644, 16.288], [6.379, 9.282, 23.79], [8.13, 1.274, 22.016], [4.63, 6.521, 22.023], [3.04, 2.615, 19.709], [9.878, 0.156, 22.315], [4.47, 4.131, 19.476], [6.379, 6.84, 23.842], [9.88, 6.842, 23.841], [4.636, 9.245, 21.83], [4.627, 3.993, 21.834], [2.88, 0.156, 22.315], [2.841, 10.395, 20.237], [9.918, 2.676, 19.99], [1.129, 1.269, 22.032], [2.584, 6.216, 18.138], [4.632, 7.99, 23.414], [8.113, 10.139, 17.934], [2.88, 9.283, 23.784], [8.13, 2.74, 23.411], [6.168, 10.152, 17.365], [1.335, 10.429, 18.125], [8.13, 3.998, 21.829], [6.384, 1.589, 23.839], [8.129, 7.99, 23.416], [9.878, 4.034, 23.786], [6.382, 0.153, 22.314], [4.585, 6.042, 18.59], [9.852, 5.219, 20.166], [9.79, 6.484, 18.424], [8.28, 9.206, 19.768], [7.911, 7.444, 18.967], [1.13, 2.742, 23.419], [4.467, 0.257, 18.292], [2.881, 5.404, 22.319], [9.875, 9.283, 23.787], [9.887, 10.434, 20.132], [5.637, 3.433, 17.971], [0.062, 2.608, 15.661], [1.043, 7.612, 17.672], [7.968, 4.31, 15.659], [4.768, 8.485, 14.324], [6.152, 1.448, 16.205], [4.71, 2.786, 16.524], [8.348, 1.717, 15.073], [2.296, 9.718, 13.157], [2.752, 1.21, 18.407], [0.792, 7.63, 15.366], [2.922, 8.602, 14.56], [2.087, 3.476, 14.307], [7.524, 2.797, 16.481], [3.086, 1.951, 16.624], [0.814, 5.02, 18.104], [2.13, 5.299, 14.037], [9.893, 1.194, 18.292], [4.911, 3.659, 14.964], [3.355, 9.389, 11.691], [2.286, 0.966, 13.564]]}, "structure_after_r2SCAN": {"cell_angstrom": [10.5, 10.5, 29.0], "elements": "O O O O O O O O O O Si O O Si O Si O Si Si Si O O Si O Si Si O O O O O O O O O Si Si Si Si O O O O Si Si Si Si O O O O O O Si O Si Si Si O Si Si O O O Si O O O O O O O O O Hf O O Hf O O O O Hf Hf O Hf Hf O O O O O O O Hf Hf Hf O O O Hf O O O O Hf O O O O O Hf Hf O O O O Hf O O O Hf Hf O O Hf Hf O O O Hf O Hf O O Hf Hf O Hf O Hf O O O O O O Ga O Ga O Ga Ga Eu O O Ga O O Ga Eu O O O", "tags": "11111101011001100110110011000111111010000000110010101101010001010100000021221212222211112112111112211221111222121222221121212211222221111121221111111111111111111111", "positions_angstrom": [[3.125, 3.901, 17.266], [5.231, 6.791, 13.272], [0.836, 0.811, 10.453], [1.409, 2.913, 11.765], [3.144, 5.33, 12.616], [0.453, 5.824, 13.74], [4.453, 9.65, 6.919], [8.22, 9.613, 13.443], [8.537, 1.467, 6.47], [9.652, 5.57, 11.446], [4.684, 5.643, 12.288], [7.376, 3.233, 5.158], [0.946, 4.693, 7.159], [5.242, 2.976, 13.168], [5.606, 0.236, 10.753], [6.876, 3.673, 9.081], [5.668, 2.308, 6.682], [4.848, 9.492, 11.425], [0.715, 2.464, 10.376], [7.638, 4.477, 6.198], [7.595, 4.657, 10.125], [6.98, 2.106, 9.549], [7.037, 1.801, 5.943], [3.736, 7.984, 8.978], [2.355, 2.305, 12.93], [10.272, 10.261, 9.748], [4.227, 7.091, 6.571], [0.634, 2.072, 6.751], [2.06, 8.692, 7.053], [9.842, 1.091, 13.045], [5.663, 4.346, 12.428], [4.552, 5.954, 10.709], [9.423, 9.804, 11.062], [9.836, 3.334, 10.176], [8.361, 5.916, 13.763], [10.15, 5.696, 7.183], [9.606, 5.18, 13.021], [1.544, 3.213, 7.489], [5.978, 0.838, 9.33], [6.539, 0.26, 5.566], [0.088, 8.867, 8.885], [5.784, 6.479, 8.548], [7.687, 3.846, 7.696], [4.573, 2.698, 7.808], [9.451, 2.188, 14.193], [4.918, 7.149, 9.733], [0.469, 8.68, 7.303], [9.09, 5.178, 6.058], [5.604, 8.257, 10.69], [5.279, 3.87, 8.723], [5.27, 9.622, 13.006], [10.352, 9.984, 6.527], [3.877, 2.451, 12.461], [9.59, 10.015, 12.686], [9.738, 0.863, 8.658], [8.014, 5.593, 15.328], [5.798, 6.813, 6.941], [9.214, 4.847, 10.052], [4.536, 1.378, 8.764], [9.944, 0.983, 7.057], [3.575, 8.362, 7.389], [9.544, 3.583, 13.34], [6.461, 5.6, 6.112], [6.645, 6.195, 15.955], [6.073, 9.755, 6.782], [6.31, 1.779, 13.062], [9.519, 5.755, 8.676], [6.605, 8.215, 6.63], [3.15, 3.108, 7.148], [6.627, 10.364, 8.198], [1.504, 2.949, 9.076], [10.481, 7.232, 6.786], [4.498, 0.809, 21.692], [2.817, 7.515, 19.091], [0.996, 7.53, 23.081], [0.993, 8.784, 21.498], [5.502, 7.959, 17.951], [6.244, 4.946, 21.981], [2.272, 5.951, 15.723], [0.998, 6.059, 21.693], [6.244, 3.571, 23.451], [7.992, 8.786, 21.498], [9.745, 4.948, 21.981], [4.497, 2.279, 23.083], [1.071, 1.96, 17.891], [1.029, 3.278, 19.438], [6.702, 0.183, 14.096], [7.856, 2.002, 17.975], [7.995, 6.062, 21.691], [6.262, 4.478, 19.814], [2.553, 4.761, 19.782], [0.998, 3.533, 21.501], [9.917, 7.521, 19.568], [6.292, 9.674, 19.837], [1.576, 2.999, 16.278], [1.081, 8.624, 19.252], [4.352, 8.805, 19.423], [2.747, 1.131, 23.509], [2.745, 3.572, 23.459], [0.354, 9.108, 13.267], [8.141, 3.42, 19.395], [9.74, 1.132, 23.508], [2.747, 6.383, 23.509], [8.081, 4.695, 17.89], [5.862, 9.072, 15.334], [6.326, 5.925, 17.861], [9.285, 6.343, 16.132], [6.245, 8.823, 23.456], [7.996, 0.814, 21.682], [4.495, 6.061, 21.69], [2.998, 2.198, 19.384], [9.743, -0.304, 21.982], [4.342, 3.729, 19.166], [6.244, 6.38, 23.508], [9.745, 6.382, 23.507], [4.501, 8.785, 21.496], [4.492, 3.534, 21.5], [2.745, -0.303, 21.981], [2.673, 9.957, 19.905], [9.792, 2.254, 19.622], [0.994, 0.809, 21.698], [2.482, 5.83, 17.792], [4.497, 7.53, 23.081], [8.015, 9.625, 17.617], [2.746, 8.823, 23.45], [7.995, 2.28, 23.077], [6.065, 9.766, 17.143], [1.205, 9.898, 17.722], [7.995, 3.538, 21.495], [6.25, 1.129, 23.506], [7.994, 7.531, 23.082], [9.744, 3.574, 23.452], [6.248, -0.306, 21.98], [4.439, 5.643, 18.343], [9.764, 4.755, 19.86], [9.645, 6.042, 18.191], [8.159, 8.746, 19.457], [7.772, 6.962, 18.723], [0.995, 2.282, 23.085], [4.327, -0.212, 18.023], [2.746, 4.944, 21.986], [9.74, 8.824, 23.453], [9.762, 9.992, 19.793], [5.582, 3.217, 17.559], [-0.11, 2.237, 15.528], [0.852, 7.192, 17.56], [7.93, 3.982, 15.433], [4.652, 8.218, 14.163], [5.962, 1.065, 16.0], [4.515, 2.452, 16.225], [8.152, 1.483, 14.947], [2.187, 9.607, 12.986], [2.636, 0.704, 18.147], [0.712, 7.567, 15.246], [2.805, 8.447, 14.351], [2.066, 3.302, 14.268], [7.228, 2.584, 16.346], [2.966, 1.487, 16.35], [0.723, 4.544, 17.743], [2.18, 5.155, 14.04], [9.709, 0.763, 17.866], [4.936, 3.353, 14.721], [3.239, 9.353, 11.502], [2.088, 0.84, 13.47]]}, "run_times": ["melt and quench of 2 cells with the learned potential PET-MAD, 64 runs (164 atoms): 3,142 to 5,667 s each on 4 vCPUs (AMD EPYC).", "r²SCAN relaxation in VASP, 128 runs (164 atoms): 1,102 to 7,473 s each on 16 vCPUs (AMD EPYC, Intel Xeon).", "HSE06 single point in VASP, 4 runs (164 atoms): 1,458 to 1,995 s each on 16 vCPUs (AMD EPYC, Intel Xeon)."]}